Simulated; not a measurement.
{"formula": "Sc2Ag8Zn", "space_group": "C2/m", "property": "Bader charges", "method": {"name": "r²SCAN, with Bader's analysis of the density", "program": "our DFT code", "known_error": "In our tests on over 100 crystals, our DFT code's and VASP's mean charges of an element differed by 0.01 e in the median, and by about 0.3 e at most, in perchlorates, where our DFT code's match a calculation with all the electrons."}, "notes": ["Sites are numbered by element in the order of the structure's list, and are given only where an element's atoms differ by 0.05 e or more.", "A Bader charge is not an oxidation state: in a salt it's usually smaller, and in an alloy it also counts how the atoms share the space.", "Our own script averages the atoms' charges, and gives any maximum of the density on a bond between two like atoms of a non-metal or metalloid to those atoms.", "Electrons between the atoms, as in an electride, count as an atom's unless the density has a maximum there."], "structure": {"cell": {"a": 13.327, "b": 4.763, "c": 7.287, "beta": 122.1}, "sites": [["Sc", "4i", 0.2749, 0, 0.197], ["Ag", "4i", 0.0862, 0, 0.744], ["Ag", "4i", 0.181, 0, 0.4723], ["Ag", "4i", 0.3688, 0, 0.9124], ["Ag", "4i", 0.457, 0, 0.6412], ["Zn", "2a", 0, 0, 0]], "relaxed_in": "r²SCAN", "starting_structure": "a calculated one from the Alexandria database"}, "values": {"mean_charges_e": {"Sc": 1.59, "Ag": -0.42, "Zn": 0.14}, "charges_of_unlike_sites_e": {"Ag1": -0.55, "Ag2": -0.31, "Ag3": -0.55, "Ag4": -0.25}, "mean_basin_volumes_Å3": {"Sc": 11.4, "Ag": 19.7, "Zn": 15.2}}, "ground_state": {"method": "r²SCAN", "program": "our DFT code", "energy_above_hull_meV_per_atom": 73, "magnetic_order": "none"}, "run_times": {"this_property": ["Our DFT code, r²SCAN single point with Bader charges (11 atoms, 525 k-points): 18 s on 16 vCPUs (AMD EPYC)."]}}